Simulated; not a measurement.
{"formula": "Pr5Bi3", "space_group": "P6_3/mcm", "property": "Bader charges", "method": {"name": "r²SCAN+rVV10, with Bader's analysis of the density", "program": "our DFT code", "known_error": "In our tests on ten compounds of lanthanides with 4f in the core, our DFT code's charge on the lanthanide was 0.03 to 0.08 e higher than VASP's, and no other element's differed by more."}, "notes": ["A Bader charge is not an oxidation state: in a salt it's usually smaller, and in an alloy it also counts how the atoms share the space.", "Our own script averages the atoms' charges, and gives any maximum of the density on a bond between two like atoms of a non-metal or metalloid to those atoms.", "Electrons between the atoms, as in an electride, count as an atom's unless the density has a maximum there.", "The values leave out spin–orbit coupling.", "The remaining notes are on the crystal's structure and ground state.", "Pr is calculated as trivalent, with its 4f electrons held in the core, so their moment and levels are left out. Its PAW file is pslibrary's, regenerated with an added f projector that was set by agreement with VASP.", "The ground state's values with spin–orbit coupling are our DFT code's without it, plus the changes that VASP finds in r²SCAN, since our DFT code can't add it with our PAW files that hold 4f electrons in the core."], "caution": "The crystal's structure or ground state is in some doubt; see the notes after the results.", "values": {"mean_charges_e": {"Pr": 1.02, "Bi": -1.7}, "mean_basin_volumes_Å3": {"Pr": 27.4, "Bi": 40.8}}, "structure": {"cell": {"a": 9.537, "c": 6.592}, "sites": [["Pr", "4d", "1/3", "2/3", 0], ["Pr", "6g", 0.2496, 0, 0.25], ["Bi", "6g", 0.6145, 0, 0.25]], "relaxed_in": "r²SCAN+rVV10", "starting_structure": "a calculated one from the Materials Project"}, "ground_state": {"method": "r²SCAN+rVV10", "program": "our DFT code", "energy_above_hull_meV_per_atom": 0, "magnetic_order_without_4f_moments": "none"}, "notes_on_the_results": {"notes": ["The remaining notes are on the crystal's structure and ground state.", "Learned potentials relaxed some other structures of this formula and put them higher, and DFT didn't calculate them, so one may still be lower."]}, "run_times": {"this_property": ["Our DFT code, r²SCAN+rVV10 single point with Bader charges (16 atoms, 216 k-points): 36 s on 16 vCPUs (AMD EPYC)."]}}